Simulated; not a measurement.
{"step": "a step that breaks O64–Hf173, O85–H262, O89–Hf174, O117–Hf164, Hf164–O201, Hf166–O221 and Hf178–F261 and forms Zn57–O85, O64–Hf180, O73–Hf164, O89–Hf173, O97–Hf178, O109–Hf147, O117–H262, Hf164–F261, Hf173–O201, Hf174–F261 and Hf178–O242, which the search gave in place of Hf–O + HF → Hf–F + H–O", "site": "one of the stack's own Hf–O bonds", "place": "3.0 Å into the amorphous HfO₂ from interface 1, amorphous InGa₃Zn₂O₈ under amorphous HfO₂", "stack": "amorphous HfO₂ on amorphous InGa₃Zn₂O₈", "model": "The clean cell has 260 atoms and is 11.0 × 11.0 Å in the plane. It repeats 14 Å of amorphous InGa₃Zn₂O₈ and 12 Å of amorphous HfO₂, with no vacuum. The periodic stack has 14 Å of amorphous InGa₃Zn₂O₈ and 12 Å of amorphous HfO₂, with two abrupt interfaces and no hydrogen. Both glasses were melted and quenched together, with walls to keep their cations from mixing, on the learned potential NEP89, and then annealed on the learned potential PET-MAD, while a restraint kept the layers from polarising along the normal. This one was chosen from 8 that r²SCAN relaxed, by their energies, gaps, built-in fields and odd coordinations. It was quenched as InGaZnO₄, and Ga then replaced half of the In, evenly in depth and on the sites with fewer neighbours. r²SCAN aged it by keeping whichever of 601 local disturbances lowered it, and relaxed its atoms and its period at a fixed area. The glass rearranged on that replacement, with atoms moving by up to 2.3 Å, so a site may have other neighbours than in the InGaZnO₄ stack. It is one model of many possible local structures.", "method": "Plane-wave PAW DFT in our DFT code, with waves that fade out about a cutoff of 510 eV and end at 561, the one k-point (¼, ¼, ¼) and 0.01 eV of Gaussian smearing. A model of springs sketched routes for this step, with its possible partners and the sides from which they meet. PET-MAD and another learned potential followed those, and proposed 2 routes. The meta-GGA r²SCAN took a single point at each one's top, and relaxed the ends of each, with all atoms free in a fixed lattice. It ran a climbing-image nudged elastic band of five inner images on 2 of them, and the one with about the lowest top is given, with a preference for the named bonds and for low ends. The screened hybrid HSE06 then relaxed that route's ends and band again. The values in the double range-separated hybrid HISS are single points on HSE06's structures. The values in r²SCAN+rVV10 and the GGA RPBE are single points on r²SCAN's structures. The periodic images of each stage's fitted dipole are removed by this study's own model of layered dielectrics. Every functional's start, top and end were solved with a search for lower electronic states. This is one step at one site of one model, and another mechanism can be lower. The energies have no vibrations, tunnelling or temperature.", "known_errors": "Against 10 measured activation energies of H₂'s reaction with dangling bonds and of the H's loss, with zero-point terms, HSE06 was 0.35 eV off on average (16% of their size). That missed our marks, but beat predicting no change between like cases. The others' mean misses were: HISS 0.36 eV (17%), r²SCAN 0.39 eV (18%). At the Si and Ge of a channel, its barriers counted from H₂ in the gas were on average 0.33 eV too low (21%), and its energies to free an H atom 0.48 eV too high (18%). Some of the measured barriers count from H₂ dissolved in the oxide, which could move that first error by 0.1 eV (6%) either way. Those are all in Si, SiGe, SiC or SiO₂, and no other material's, passivant's or step's energy was checked. In 162 cases drawn at random, a wider search from another seed found a top over 0.1 eV lower in r²SCAN for 11, by up to 1.05 eV (65% of its barrier). In 124 cases, VASP's r²SCAN barrier on the same structures differed by 0.01 eV on average (0.9%).", "notes": ["The path was begun for the named step, so a more direct one between these ends can be much lower.", "In HSE06 and r²SCAN the step between the relaxed ends differs from its name, as O85–H262 also breaks and F261–H262 is parted at both ends.", "In HSE06 and r²SCAN an atom over 5 Å away moves by over 0.4 Å between the ends, so the energies may include a change in the stack itself.", "In HSE06 the path passes a well of at least 0.57 eV, so it is more than one step, and only one of its tops was climbed.", "In r²SCAN the path passes a well of at least 0.39 eV, so it is more than one step, and only one of its tops was climbed."], "conventions": "The reaction energy is the end's less the start's. Each is this route's own local minimum, with the reactants or the products side by side, and their lowest form can lie well under it. Atoms keep their numbers in the clean stack, but for added ones and the site's own H, which follow those, and z runs across the layers. Each near atom is given in one periodic image, so a bond may cross the cell's edge. An IAO charge is an atom's charge in our DFT code's intrinsic atomic orbitals.", "bonds_in_HSE06": {"broken": ["O64–Hf173", "O85–H262", "O89–Hf174", "O117–Hf164", "Hf164–O201", "Hf166–O221", "Hf178–F261"], "formed": ["Zn57–O85", "O64–Hf180", "O73–Hf164", "O89–Hf173", "O97–Hf178", "O109–Hf147", "O117–H262", "Hf164–F261", "Hf173–O201", "Hf174–F261", "Hf178–O242"]}, "barrier_eV": {"HSE06": 1.02, "HISS": 0.94, "r²SCAN": 1.07, "r²SCAN+rVV10": 1.08, "RPBE": 1.29}, "reverse_barrier_eV": {"HSE06": 0.97, "HISS": 0.89, "r²SCAN": 1.01, "r²SCAN+rVV10": 1.05, "RPBE": 1.22}, "reaction_energy_eV": {"HSE06": 0.04, "HISS": 0.05, "r²SCAN": 0.06, "r²SCAN+rVV10": 0.03, "RPBE": 0.07}, "eV over the neutral site alone and HF in the gas": {"start": {"HSE06": -0.54, "HISS": -0.73, "r²SCAN": -0.84, "r²SCAN+rVV10": -1.05, "RPBE": 0.13}, "top": {"HSE06": 0.47, "HISS": 0.21, "r²SCAN": 0.23, "r²SCAN+rVV10": 0.04, "RPBE": 1.42}, "end": {"HSE06": -0.5, "HISS": -0.68, "r²SCAN": -0.78, "r²SCAN+rVV10": -1.01, "RPBE": 0.2}}, "agreement_of_the_functionals": {"spread_of_the_barrier": "0.35 eV, or 34% of HSE06's barrier", "all_give_the_reaction_energy_one_sign": true}, "paths": {"HSE06": {"distance_along_it_angstrom": [0.0, 1.89, 3.71, 6.33, 8.04, 10.05, 12.01], "uncorrected_energy_eV": [0.0, 0.95, 0.38, 1.01, 0.41, 0.51, 0.03], "lengths_angstrom": {"Zn57–O85": [2.32, 1.94, 1.93, 1.92, 1.94, 1.94, 1.94], "O64–Hf173": [2.14, 2.19, 2.15, 2.07, 2.05, 2.15, 3.05], "O64–Hf180": [2.95, 2.79, 2.78, 3.07, 2.97, 2.77, 2.24], "O73–Hf164": [3.22, 3.17, 3.14, 3.65, 3.58, 3.28, 2.74], "O85–H262": [0.98, 2.51, 3.47, 3.46, 3.23, 3.82, 3.66], "O89–Hf173": [3.0, 2.88, 2.99, 3.17, 3.17, 2.97, 2.31], "O89–Hf174": [2.22, 2.34, 2.18, 2.18, 2.17, 3.03, 3.39], "O97–Hf178": [2.96, 2.36, 2.23, 2.22, 2.24, 2.17, 2.15], "O109–Hf147": [3.18, 3.17, 3.18, 3.17, 3.12, 2.59, 2.47], "O117–Hf164": [2.2, 2.27, 2.43, 2.73, 3.38, 3.37, 3.51], "O117–H262": [3.52, 2.76, 1.04, 1.0, 0.96, 0.96, 0.96], "Hf164–O201": [2.33, 2.27, 2.26, 2.25, 2.3, 2.31, 3.37], "Hf164–F261": [4.32, 4.68, 4.42, 3.12, 2.11, 2.04, 2.03], "Hf166–O221": [2.75, 2.62, 2.68, 2.65, 2.79, 2.86, 3.13], "Hf173–O201": [3.52, 3.56, 3.59, 3.7, 3.71, 3.52, 2.24], "Hf174–F261": [4.0, 3.83, 3.84, 3.48, 3.31, 2.62, 2.08], "Hf178–O242": [3.86, 3.51, 3.35, 3.26, 3.22, 2.29, 2.29], "Hf178–F261": [2.17, 2.94, 3.0, 3.79, 3.43, 3.82, 3.83], "F261–H262": [1.77, 0.94, 1.36, 1.37, 1.84, 3.03, 3.23]}}, "r²SCAN": {"distance_along_it_angstrom": [0.0, 2.22, 3.84, 6.21, 7.91, 9.77, 11.73], "uncorrected_energy_eV": [0.0, 0.86, 0.47, 1.06, 0.45, 0.56, 0.05], "lengths_angstrom": {"Zn57–O85": [2.32, 1.94, 1.93, 1.92, 1.95, 1.95, 1.94], "O64–Hf173": [2.15, 2.21, 2.15, 2.07, 2.06, 2.16, 3.03], "O64–Hf180": [2.91, 2.79, 2.82, 3.05, 2.95, 2.74, 2.25], "O73–Hf164": [3.2, 3.13, 3.15, 3.65, 3.6, 3.29, 2.72], "O85–H262": [0.98, 3.05, 3.47, 3.43, 3.19, 3.79, 3.63], "O89–Hf173": [2.98, 2.84, 2.99, 3.16, 3.15, 2.93, 2.3], "O89–Hf174": [2.21, 2.3, 2.18, 2.17, 2.16, 2.92, 3.39], "O97–Hf178": [2.96, 2.4, 2.23, 2.21, 2.24, 2.16, 2.15], "O109–Hf147": [3.18, 3.17, 3.17, 3.17, 3.12, 2.66, 2.49], "O117–Hf164": [2.21, 2.29, 2.4, 2.69, 3.37, 3.36, 3.51], "O117–H262": [3.47, 2.24, 1.08, 1.0, 0.96, 0.96, 0.97], "Hf164–O201": [2.34, 2.29, 2.27, 2.26, 2.3, 2.32, 3.36], "Hf164–F261": [4.35, 4.63, 4.35, 3.07, 2.11, 2.05, 2.03], "Hf166–O221": [2.81, 2.76, 2.74, 2.72, 2.84, 2.91, 3.15], "Hf173–O201": [3.51, 3.53, 3.57, 3.69, 3.71, 3.52, 2.26], "Hf174–F261": [4.02, 3.89, 3.73, 3.48, 3.33, 2.69, 2.07], "Hf178–O242": [3.87, 3.54, 3.37, 3.26, 3.23, 2.38, 2.29], "Hf178–F261": [2.17, 2.87, 3.17, 3.81, 3.44, 3.83, 3.84], "F261–H262": [1.77, 0.96, 1.28, 1.4, 1.96, 3.02, 3.23]}}}, "hydrogen's_vibrations_in_r²SCAN": {"moving_atoms_with_all_others_held": ["H262"], "harmonic_modes_per_cm": {"start": [940, 1092, 3305], "top": [747, 1092, 2924], "end": [665, 806, 3611]}, "note": "The top's unstable mode needs atoms that are held here, so it isn't among these, and the top's zero-point term keeps a mode too many.", "zero_point_energy_to_add_eV": {"barrier": {"H": -0.036, "D": -0.025}, "reverse_barrier": {"H": -0.02, "D": -0.014}, "reaction_energy": {"H": -0.016, "D": -0.011}}}, "rates": {"about": "Estimates as (kT/h) exp(−barrier/kT), with any zero-point term above, and with no entropy or tunnelling. They are for atoms that already lie as at that end, so the supply of a reactant isn't in them. A barrier under 0.15 eV has none, nor has a path with no top between its ends, or an end that is held or that lies over a dip. The isotope ratio is from the harmonic partition functions of the modes above. An error of 0.1 eV is a factor of 18 at 125 °C, and of 6 at 400 °C.", "forward at 125 °C": {"log10_per_second": {"HSE06": 0.5, "HISS": 1.5, "r²SCAN": -0.2, "r²SCAN+rVV10": -0.3, "RPBE": -3.0}, "spread_in_decades": 4.5, "rate_over_that_with_D_for_every_moving_H": 1.3}, "forward at 400 °C": {"log10_per_second": {"HSE06": 5.8, "HISS": 6.4, "r²SCAN": 5.4, "r²SCAN+rVV10": 5.3, "RPBE": 3.8}, "spread_in_decades": 2.6, "rate_over_that_with_D_for_every_moving_H": 1.2}, "reverse at 125 °C": {"log10_per_second": {"HSE06": 0.9, "HISS": 1.9, "r²SCAN": 0.4, "r²SCAN+rVV10": -0.1, "RPBE": -2.3}, "spread_in_decades": 4.2, "rate_over_that_with_D_for_every_moving_H": 1.2}, "reverse at 400 °C": {"log10_per_second": {"HSE06": 6.0, "HISS": 6.6, "r²SCAN": 5.7, "r²SCAN+rVV10": 5.4, "RPBE": 4.2}, "spread_in_decades": 2.4, "rate_over_that_with_D_for_every_moving_H": 1.2}}, "electrons_in_HSE06": {"gap of amorphous InGa₃Zn₂O₈, eV": 2.86, "start": {"iao_charges": {"F261": -0.63, "H262": 0.39, "O117": -0.77, "Hf164": 1.61}}, "top": {"iao_charges": {"F261": -0.57, "H262": 0.39, "O117": -0.78, "Hf164": 1.61}}, "end": {"iao_charges": {"F261": -0.46, "H262": 0.39, "O117": -0.74, "Hf164": 1.61}}}, "ends_in_HSE06": {"start": [{"atom": "F261", "bonds_angstrom": {"Hf178": 2.172}}, {"atom": "H262", "bonds_angstrom": {"O85": 0.98}}, {"atom": "O117", "bonds_angstrom": {"Hf178": 2.025, "Hf174": 2.065, "Hf164": 2.198}, "bond_angles_degrees": [102.6, 110.4, 122.2]}, {"atom": "Hf164", "bonds_angstrom": {"O221": 1.993, "O248": 2.095, "O198": 2.104, "O88": 2.107, "O117": 2.198, "O201": 2.333}}], "end": [{"atom": "F261", "bonds_angstrom": {"Hf164": 2.025, "Hf174": 2.075}, "bond_angles_degrees": [133.2]}, {"atom": "H262", "bonds_angstrom": {"O117": 0.963}}, {"atom": "O117", "bonds_angstrom": {"H262": 0.963, "Hf174": 2.05, "Hf178": 2.143}, "bond_angles_degrees": [97.5, 111.4, 127.0]}, {"atom": "Hf164", "bonds_angstrom": {"O221": 1.949, "O248": 1.97, "F261": 2.025, "O198": 2.09, "O88": 2.095, "O73": 2.741}}]}, "near_atoms_in_HSE06_angstrom": {"start": {"H262": [0.63, 1.73, -1.93], "O117": [-0.25, -0.51, 0.64], "F261": [1.3, 0.25, -1.25], "Hf174": [-1.88, -1.69, 0.19], "Hf178": [1.65, -1.15, 0.37], "O130": [-2.84, -0.19, -0.77], "Hf164": [-0.27, 0.04, 2.77], "O257": [-1.01, -1.72, -1.96], "O193": [3.07, 0.37, 0.58], "O201": [-1.86, -1.57, 2.18], "Zn57": [2.2, 2.07, -0.32], "O88": [1.45, -1.11, 2.41], "O113": [3.02, -1.62, -1.12], "O73": [1.01, 2.46, 1.07], "O198": [-1.56, 1.68, 2.52], "O85": [0.5, 2.69, -1.77], "Zn41": [-1.51, 2.67, -1.93], "O84": [-2.13, 2.44, -0.13], "O137": [1.39, -3.26, 0.27], "O191": [-1.76, 1.14, -3.14], "Zn51": [0.16, -2.02, -3.41], "O248": [1.14, 1.33, 3.62], "Hf144": [4.22, 0.01, -1.19], "O227": [1.11, 1.5, -3.93], "O237": [3.58, 1.94, -1.64], "O114": [1.37, -3.39, -2.56], "O97": [4.1, -1.44, 2.02], "O89": [-3.91, -2.55, 0.45], "O221": [-0.93, -0.82, 4.44], "Ga21": [0.87, 3.42, -3.48], "In23": [3.29, -2.36, -3.07], "O64": [-2.29, 4.25, 2.41], "O202": [1.76, -0.97, 5.06], "Hf173": [-2.31, -4.94, 1.26], "O242": [4.66, -3.54, 0.79], "Hf147": [-5.31, -3.31, -0.93], "O109": [4.22, 5.06, 0.09], "Hf166": [0.63, -2.19, 6.25], "Hf180": [-0.45, -5.49, 4.32]}, "top, those over 0.1 Å from the start": {"H262": [0.0, 0.0, 0.0], "O117": [0.11, -0.93, 0.35], "F261": [-0.37, 1.32, 0.06], "Hf174": [-1.85, -1.83, 0.11], "Hf178": [2.09, -1.49, 0.7], "O130": [-2.75, -0.18, -0.7], "Hf164": [-0.24, 0.01, 2.89], "O257": [-1.1, -1.75, -2.03], "O193": [2.98, 0.42, 0.55], "O201": [-1.65, -1.55, 2.1], "Zn57": [1.92, 2.34, -0.65], "O88": [1.4, -1.19, 2.59], "O113": [2.63, -1.27, -1.28], "O73": [1.25, 2.79, 1.04], "O85": [0.49, 2.93, -1.78], "Zn41": [-1.41, 2.61, -1.9], "O84": [-2.36, 2.68, -0.18], "O137": [1.53, -3.42, 0.24], "Hf144": [4.12, 0.11, -1.22], "O237": [3.52, 2.0, -1.7], "O97": [3.94, -1.47, 1.92], "O64": [-2.27, 4.13, 2.29], "O202": [1.82, -0.98, 5.15], "Hf173": [-2.22, -5.1, 1.22]}, "end, those over 0.1 Å from the start": {"H262": [0.96, -0.9, -1.22], "O117": [0.64, -0.8, -0.32], "F261": [-1.02, 0.17, 1.1], "Hf174": [-1.3, -1.47, -0.15], "Hf178": [2.36, -1.58, 0.69], "Hf164": [-0.12, 0.41, 2.89], "O257": [-1.01, -1.42, -2.27], "O193": [3.11, 0.42, 0.5], "O201": [-1.87, -2.18, 1.64], "Zn57": [1.91, 1.94, -0.43], "O88": [1.34, -1.0, 2.35], "O113": [2.83, -1.31, -1.34], "O73": [0.89, 2.34, 1.23], "O198": [-1.54, 1.93, 2.77], "O85": [0.61, 2.72, -1.65], "Zn41": [-1.3, 2.58, -1.79], "O84": [-2.09, 2.5, -0.01], "O137": [1.4, -3.44, 0.25], "O191": [-1.95, 1.25, -3.19], "Zn51": [0.06, -2.08, -3.62], "O248": [1.23, 1.55, 3.76], "Hf144": [4.31, 0.09, -1.24], "O227": [1.12, 1.35, -3.88], "O114": [1.27, -3.35, -2.61], "O97": [3.98, -1.29, 2.08], "O89": [-4.21, -3.07, 0.49], "O221": [-1.13, -0.69, 4.14], "Ga21": [0.95, 3.28, -3.35], "In23": [3.19, -2.35, -3.14], "O64": [-2.11, 4.33, 2.97], "O202": [1.63, -0.84, 5.03], "Hf173": [-2.34, -4.3, 1.07], "O242": [4.09, -3.07, 0.56], "Hf147": [-5.55, -3.48, -0.98], "O109": [4.55, 5.46, 0.05], "Hf180": [-0.63, -5.53, 4.22]}}, "other_routes_in_r²SCAN": ["Its top lies 0.25 eV over the given one's, and in it F261–H262 doesn't change as named and O117–H262 doesn't change as named."], "run_times": ["r²SCAN relaxation in our DFT code (260 atoms): 227 s on 16 vCPUs (AMD EPYC).", "r²SCAN single point with a search for lower states in our DFT code, 4 runs (260 to 262 atoms): 201 to 275 s each on 32 vCPUs (AMD EPYC).", "sketches of the reaction's routes from a model of springs: 6 s on 2 vCPUs (AMD EPYC).", "searches for saddles and their ends with a learned potential, and not DFT (262 atoms): 42 s on one shared H100.", "r²SCAN single point in our DFT code, 2 runs (262 atoms): 100 to 111 s each on 16 vCPUs (AMD EPYC).", "r²SCAN relaxation of a reaction's end in our DFT code, 4 runs (262 atoms): 293 to 519 s each on 16 vCPUs (AMD EPYC, Intel Xeon).", "search of the reaction's routes with the learned potential PET-MAD (262 atoms): 613 s on 16 vCPUs (AMD EPYC).", "r²SCAN elastic band in our DFT code, 2 runs (262 atoms): 1,118 to 1,281 s each on 32 vCPUs (AMD EPYC).", "HSE06 relaxation in our DFT code (260 atoms): 405 s on 32 vCPUs (AMD EPYC).", "HSE06 single point with a search for lower states in our DFT code (260 atoms): 1,134 s on 32 vCPUs (AMD EPYC).", "HSE06 relaxation of a reaction's end in our DFT code (262 atoms): 21 s on one H100.", "HSE06 relaxation of a reaction's end in our DFT code (262 atoms): 27 s on one H200.", "HSE06 elastic band in our DFT code (262 atoms): 204 s on one H200.", "HSE06 single point with a search for lower states in our DFT code, 2 runs (262 atoms): 63 to 65 s each on one H100.", "HSE06 single point with a search for lower states in our DFT code (262 atoms): 70 s on one H200.", "HISS single point with a search for lower states in our DFT code (262 atoms): 86 s on one H100.", "HISS single point with a search for lower states in our DFT code (260 atoms): 1,857 s on 32 vCPUs (Intel Xeon).", "HISS single point with a search for lower states in our DFT code, 2 runs (262 atoms): 80 to 102 s each on one H200.", "RPBE single point with a search for lower states in our DFT code, 4 runs (260 to 262 atoms): 121 to 146 s each on 32 vCPUs (AMD EPYC).", "r²SCAN+rVV10 single point with a search for lower states in our DFT code, 4 runs (260 to 262 atoms): 135 to 178 s each on 32 vCPUs (AMD EPYC, Intel Xeon).", "r²SCAN displacements of hydrogen in our DFT code, 3 runs (262 atoms): 349 to 413 s each on 16 vCPUs (AMD EPYC)."]}